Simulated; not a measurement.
{"formula": "K2S2O6", "space_group": "P321", "property": "relaxed structure and formation energy", "method": {"name": "r²SCAN", "program": "dft", "known_error": "On oxides and halides in our tests, it missed measured formation enthalpies by 0.07 eV per atom and volumes by 1% on average. Its competing phases and elements may have used one too. Put on one zero, their energies agreed within 0.13 meV per atom in nine of ten, but about one magnetic run in fifty ended in another state."}, "notes": ["A learned potential took the relaxation's first steps, and DFT finished it. No distortion of lower symmetry was looked for, except any that an order of spins or orbitals brings, so the crystal may be unstable against one.", "The hull is built from a list of measured and predicted phases of these elements, in the same method. Most of those were relaxed by a learned potential and then loosely by DFT, which in a few left the potential's cell as it was.", "A label such as K1 counts that element's sites, in the structure's order.", "The formation energy is relative to bcc K, orthorhombic S₈ and O₂ molecules.", "The gap in r²SCAN is typically 20 to 30% too narrow, by our tests."], "structure": {"cell": {"a": 9.767, "c": 6.305}, "sites": [["K", "3e", 0.2902, 0, 0], ["K", "3f", 0.616, 0, 0.5], ["S", "2c", 0, 0, 0.3261], ["S", "2d", "1/3", "2/3", 0.2378], ["S", "2d", "1/3", "2/3", 0.8942], ["O", "6g", 0.0257, 0.8702, 0.7345], ["O", "6g", 0.1672, 0.6005, 0.8382], ["O", "6g", 0.2073, 0.5088, 0.2984]], "relaxed_in": "r²SCAN", "before_relaxation": {"source": "a measured one from the Crystallography Open Database", "space_group": "P321", "cell": {"a": 9.782, "c": 6.298}, "sites": [["K", "3e", 0.2936, 0, 0], ["K", "3f", 0.6195, 0, 0.5], ["S", "2c", 0, 0, 0.3291], ["S", "2d", "1/3", "2/3", 0.2379], ["S", "2d", "1/3", "2/3", 0.8986], ["O", "6g", 0.0316, 0.8759, 0.7318], ["O", "6g", 0.175, 0.6235, 0.8441], ["O", "6g", 0.2046, 0.5117, 0.2985]]}}, "values": {"formation_energy_eV_per_atom": -1.776, "energy_above_hull_meV_per_atom": 27, "cohesive_energy_eV_per_atom": 4.24, "band_gap_eV": 6.0, "gap_is_direct": true, "least_direct_gap_eV": 6.0, "density_g_per_cm3": 2.28, "volume_Å3_per_atom": 17.36, "magnetic_order": "none", "dimensions_of_bonding": 3, "is_polar": false, "nearest_neighbours_Å": {"S–O": 1.46, "K–O": 2.74}, "neighbours": {"K1": "8 O at 2.79 to 3.15 Å [2 more O at 3.61 Å]", "K2": "8 O at 2.74 to 2.99 Å", "S1, S2 and S3": "3 O at 1.46 Å and 1 S at 2.17 to 2.19 Å", "O1": "1 S at 1.46 Å and 3 K (2 at 2.79 and 1 at 3.15 Å)", "O2": "1 S at 1.46 Å and 2 K at 2.74 and 2.82 Å", "O3": "1 S at 1.46 Å and 3 K (1 at 2.81, 1 at 2.86 and 1 at 2.99 Å)"}, "shortest_distances_of_other_pairs_Å": {"K–S": 3.46}, "lowest_mixture_of_other_formulas": [{"formula": "K2S2O7", "space_group": "C2/c", "share_of_atoms": 0.733, "formation_energy_eV_per_atom": -1.808, "structure_is_from": "the Materials Project"}, {"formula": "K2SO4", "space_group": "Pnma", "share_of_atoms": 0.233, "formation_energy_eV_per_atom": -2.047, "structure_is_from": "the Materials Project"}, {"formula": "S", "share_of_atoms": 0.033}], "energy_above_that_mixture_meV_per_atom": 27}, "measured": ["Measured at an unlisted temperature: a = 9.782 Å and c = 6.298 Å (Gomes et al., Journal of Physics Condensed Matter, 1996; COD 1008860). The relaxed volume is 0.2% smaller. In the measured cell, the relaxed fractional coordinates put every atom within 0.21 Å of its measured place.", "Measured: density 2.27 g/cm³ (hexagonal).", "Measured: density 2.277 g/cm³.", "Measured: density 2.278 g/cm³ (hexagonal).", "Measured: formation enthalpy -415.72 kcal/mol.", "Measured: formation enthalpy -418.62 kcal/mol (298 K).", "Measured: formation enthalpy -418.62 kcal/mol, or -1.8153 eV/atom (298 K).", "Measured: volume 17.40 Å³/atom (diffraction)."], "notes_on_the_results": {"notes": ["No moments survive from a start with parallel spins.", "The band gap is direct, at A."]}, "run_times": {"relaxation_and_ground_state": ["r²SCAN single point (30 atoms, 36 k-points, spin-polarised): 18 s on 16 vCPUs (AMD EPYC).", "r²SCAN single point (30 atoms, 72 k-points): 28 s on 4 vCPUs (AMD EPYC).", "r²SCAN relaxation (30 atoms, 36 k-points, 9 steps): 31 s on 16 vCPUs (AMD EPYC).", "r²SCAN single point with band energies, 2 runs (30 atoms, 36 k-points): 20 s (bands at 24 k-points) and 21 s (bands at 19 k-points) on 16 vCPUs (AMD EPYC).", "Together these used 26 vCPU-minutes."]}}